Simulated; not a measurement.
{"formula": "Cs2NaFeCl6", "space_group": "Fm-3m", "property": "the gap and the moments in a hybrid functional", "method": {"name": "a hybrid functional, starting from the crystal as relaxed in r²SCAN+U+rVV10 (U = 2.5 eV on Fe)", "program": "dft", "settings": {"hybrid": "r2SCANh"}, "run_in": "r²SCANh", "as_run": ["The DFT code calculated the crystal as relaxed in r²SCAN+U+rVV10, with no atom moved and in its magnetic order, in r²SCANh, which has 10% exact exchange at every range, with the rest of exchange and correlation from r²SCAN."], "in_general": "Bands and any moments are made self-consistent in the hybrid from the ground state's magnetic order, with atoms held and without spin–orbit coupling. The less a crystal screens, the more exact exchange it needs. In our tests against 125 nonmagnetic solids' measured gaps, HSE06 was mostly nearer where PBE0 gave under 5 eV, which averaged 0.5 too wide. PBE0 was nearer above. Beyond 6.5 eV both fell short. The DFT code gives the levels and the moments, and our own scripts find the band edges among them."}, "structure": {"cell": {"a": 10.265}, "sites": [["Cs", "8c", 0.25, 0.25, 0.25], ["Na", "4a", 0, 0, 0], ["Fe", "4b", 0.5, 0.5, 0.5], ["Cl", "24e", 0.2664, 0, 0]], "relaxed_in": "r²SCAN+U+rVV10 (U = 2.5 eV on Fe)", "starting_structure": "a measured one from the Crystallography Open Database"}, "values": {"band_gap_by_r²SCANh_in_eV": 2.76}, "notes_on_the_results": {"notes": ["The DFT code calculated the crystal as relaxed in r²SCAN+U+rVV10, with no atom moved and in its magnetic order, in r²SCANh, which has 10% exact exchange at every range, with the rest of exchange and correlation from r²SCAN.", "Band gap (r²SCANh): 2.76 eV, direct. That is in the zone of the magnetic cell, which is twice as large as the crystal's primitive cell and folds its bands. r²SCAN+U+rVV10's own gap is 2.33 eV, and direct.", "Moments in r²SCANh: Fe 4.09 (4.09 before) μB, with a net moment of 0.00 μB per formula unit."]}, "run_times": {"this_calculation": ["r²SCANh single point with band energies (20 atoms, 18 k-points, bands at 5 k-points, spin-polarised): 53 s on 16 vCPUs (AMD EPYC).", "PBEsol+U single point (20 atoms, 4 k-points, spin-polarised): 7 s on 4 vCPUs (AMD EPYC).", "r²SCANh single point (20 atoms, 18 k-points, spin-polarised): 2.3 min on 16 vCPUs (Intel Xeon).", "Together these used 51 vCPU-minutes."]}}